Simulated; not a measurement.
{"formula": "TaFe4Ag", "space_group": "F-43m", "property": "electric field gradients and quadrupole couplings", "method": {"name": "r²SCAN", "program": "dft", "known_error": "In our tests on 74 crystals, none a known magnet or with a U, 83 quadrupole couplings lay typically 10% from the measured ones, but small ones can be far off, and in four salts with nearly degenerate d orbitals Fe's Mössbauer splittings were mostly 1.6 to 3 times too large."}, "notes": ["The gradients are for atoms at rest. Vzz is the tensor's principal value of largest size.", "Spin–orbit coupling is left out, which can move the gradients at and beside Ta. In our tests it moved some heavy elements' by next to nothing, and Bi's in Bi₂Se₃ by over half.", "The gradients are those of the magnetic state, whose order, uneven filling of the orbitals or slight distortion can give a site a gradient or an asymmetry that the structure's symmetry forbids. Where it makes a site's atoms differ, the largest is given.", "The remaining notes are on the crystal's structure and ground state.", "r²SCAN puts the magnetic metals Cr, Fe and Co too low in energy beside many of their compounds, so one that has been made can seem unstable, most of all where that element is among its competing phases.", "The magnetic orders were compared without spin–orbit coupling, which is strong on Ta, and can change which is lowest.", "r²SCAN can give a metal moments that are too large, or that the real one lacks, and can choose the wrong order."], "values": {"sites": {"Ta": {"Vzz_1e21_V_per_m2": 0.0}, "Fe": {"Vzz_1e21_V_per_m2": -7.64, "asymmetry": 0.0, "Vzz_axis": "along ⟨111⟩"}, "Ag": {"Vzz_1e21_V_per_m2": 0.0}}}, "structure": {"cell": {"a": 6.859}, "sites": [["Ta", "4a", 0, 0, 0], ["Fe", "16e", 0.6262, 0.6262, 0.6262], ["Ag", "4c", 0.25, 0.25, 0.25]], "relaxed_in": "r²SCAN", "starting_structure": "a calculated one from the Alexandria database"}, "ground_state": {"method": "r²SCAN", "program": "dft", "energy_above_hull_meV_per_atom": 164, "magnetic_order": "ferrimagnetic"}, "notes_on_the_results": {"notes": ["Among the atoms of Fe, Vzz lies along 4 different directions.", "By Löwdin's projections, Fe's d orbitals hold 6.78 electrons, and dxy + dx²−y² − (dxz + dyz)/2 − dz² is −0.14, with z along the axis of Vzz. These counts move charge from anions to cations, so they compare only between sites with like neighbours, and to about 0.03 electron. A positive imbalance makes Vzz more positive, but uneven p orbitals, which aren't counted, often outweigh it."]}, "run_times": {"this_property": ["r²SCAN single point with electric field gradients (6 atoms, 17×17×17 k-mesh, spin-polarised): 18 s on 16 vCPUs (AMD EPYC).", "r²SCAN single point with electric field gradients (6 atoms, 13×13×13 k-mesh, spin-polarised): 67 s on 4 vCPUs (Intel Xeon).", "r²SCAN single point (6 atoms, 10×10×10 k-mesh, spin-polarised): 93 s on 4 vCPUs (Intel Xeon).", "Together these used 15 vCPU-minutes."]}}